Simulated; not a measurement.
{"formula": "AgP4N7", "space_group": "Pmn2_1", "property": "electric field gradients and quadrupole couplings", "method": {"name": "r²SCAN", "program": "dft", "known_error": "In our tests on 74 crystals, 83 quadrupole couplings of various elements lay typically 10% from the measured ones, and within 25% four times in five, though small ones can be far off."}, "notes": ["The gradients are for atoms at rest. Vzz is the tensor's principal value of largest size. A coupling is the size of eQVzz/h, for the isotope's tabulated quadrupole moment Q (Stone, IAEA, INDC(NDS)-0833, 2021). A site's number counts its element's sites in the structure's order.", "The remaining notes are on the crystal's structure and ground state.", "The gap in r²SCAN is typically 20 to 30% too narrow, by our tests."], "caution": "Some of these results are doubtful; see the notes after them.", "structure": {"cell": {"a": 12.067, "b": 4.918, "c": 4.631}, "sites": [["Ag", "2a", 0, 0.1547, 0], ["P", "4b", 0.1181, 0.6698, 0.4258], ["P", "4b", 0.2484, 0.8224, 0.8999], ["N", "2a", 0, 0.7578, 0.31], ["N", "4b", 0.1335, 0.7461, 0.7592], ["N", "4b", 0.1448, 0.3593, 0.3454], ["N", "4b", 0.2171, 0.8707, 0.2564]], "relaxed_in": "r²SCAN", "starting_structure": "a calculated one from the Alexandria database"}, "values": {"sites": {"Ag": {"Vzz_1e21_V_per_m2": -3.31, "asymmetry": 0.52}, "P1": {"Vzz_1e21_V_per_m2": 6.06, "asymmetry": 0.18}, "P2": {"Vzz_1e21_V_per_m2": -5.27, "asymmetry": 0.77}, "N1": {"Vzz_1e21_V_per_m2": 6.08, "asymmetry": 0.95, "Vzz_axis": "along a", "isotope": "14N", "quadrupole_coupling_size_MHz": 3.0, "highest_NQR_line_MHz": 2.97}, "N2": {"Vzz_1e21_V_per_m2": 5.23, "asymmetry": 0.42, "Vzz_axis": "at 27° to its shortest bond (to P)", "isotope": "14N", "quadrupole_coupling_size_MHz": 2.58, "highest_NQR_line_MHz": 2.21}, "N3": {"Vzz_1e21_V_per_m2": 5.34, "asymmetry": 0.57, "Vzz_axis": "at 21° to its shortest bond (to P)", "isotope": "14N", "quadrupole_coupling_size_MHz": 2.64, "highest_NQR_line_MHz": 2.35}, "N4": {"Vzz_1e21_V_per_m2": -8.92, "asymmetry": 0.12, "Vzz_axis": "at 84° to its shortest bond (to P)", "isotope": "14N", "quadrupole_coupling_size_MHz": 4.41, "highest_NQR_line_MHz": 3.44}}}, "ground_state": {"method": "r²SCAN", "program": "dft", "energy_above_hull_meV_per_atom": 36, "magnetic_order": "none"}, "notes_on_the_results": {"notes": ["By Löwdin's projections, N1's p orbital along the axis of Vzz holds 1.29 electrons, and the two across it 1.64 each on average; N3's p orbital along the axis of Vzz holds 1.30 electrons, and the two across it 1.62 each on average; N4's p orbital along the axis of Vzz holds 1.76 electrons, and the two across it 1.36 each on average. These counts move charge from anions to cations, so they compare only between sites with like neighbours, and to about 0.03 electron. In our tests such counts followed large changes of a gradient, but not always those of about 10%.", "Where the asymmetry is near 1, Vzz's sign and axis say little."]}, "run_times": {"this_property": ["r²SCAN single point with electric field gradients (24 atoms, 128 k-points): 31 s on 4 vCPUs (AMD EPYC).", "r²SCAN single point (24 atoms, 128 k-points): 37 s on 4 vCPUs (AMD EPYC).", "Together these used 4.5 vCPU-minutes."]}}